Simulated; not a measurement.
{"formula": "Si3N4", "space_group": "P31c", "property": "a dopant's or impurity's charge states, levels and formation energy", "of": {"defect": "Ca on Si's site", "site": ["Si", "6c", 0.082, 0.5124, 0]}, "series": ["Guests on Si's site in Si3N4 (P31c)", "Ca on Si's site in different crystals"], "results": {"r²SCAN": {"method": {"name": "r²SCAN supercell at one k-point, searched from several starting structures in PBEsol, corrected for its size, and set against HSE06's band edges, with the energies of the states that are stable or nearly so from a larger supercell of 168 atoms", "program": "VASP 6.6.1 for the supercells and the alignment of the band edges, and our DFT code for the host's permittivities, gap in HSE06 and competing phases, with our own scripts for the search, the relaxations and the size correction", "known_error": "As it's run here, against 16 measured levels of s and p elements on a site (12 in Si or Ge), this method was 0.09 eV off on average, or 7% of the gap (34% at worst), where guessing mid-gap is 31% off. That passed our mark. It gave no value for 2 more. The tests of the method as it's run here weren't blind: the calculation, and our rules for which values count, were refined after results on those cases had been seen, though nothing was fitted to them. Localised holes have come out as much as 0.8 eV too deep, which for Zn in Ga₂O₃ was 108% of the measured depth. Formation energies were checked only for 8 interstitial 3d metals in Si, and were 0.43 eV (16%) from measured ones on average, and mostly too low.", "formation_energies": "They are VASP's, all lowered by 0.07 eV, which is our DFT code's difference from it on single points at a charge of −2, each with its own elements. That is because VASP's PAW files here are lighter."}, "values": {"host_band_gap_in_HSE06_eV": 6.13, "stable_charges": null, "transition_levels": [{"charges": "0/-1", "above_valence_band_eV": null, "below_conduction_band_eV": null}, {"charges": "-1/-2", "rests_on": "the carrier's orbital in the distorted cell without it, which avoids self-interaction", "above_valence_band_eV": 3.13, "below_conduction_band_eV": 3.01, "kind": "hole localised at the defect"}], "formation_energy_with_fermi_level_at_valence_band_top_eV": {"0": null, "-1": 7.18, "-2": 10.3}, "formation_energy_with_fermi_level_in_mid_gap_eV": 4.11, "growth_for_these_energies": {"favours_the_defect": "most", "chemical_potentials_from_elements_at_0_K_eV": {"Ca": -2.39, "Si": -1.6}, "in_equilibrium_with": ["N₂ gas at 1000 K and 1 bar", "solid Ca₂Si₅N₈ from the Materials Project"]}, "unpaired_electrons": {"-1": 1, "-2": 0}, "capture_of_a_carrier": {"charge_before": -1, "captures": "electron", "zero_phonon_line_eV": 3.01, "relaxation_energy_eV": 0.86, "mean_phonon_energy_meV": 91, "huang_rhys_factor": 9.5, "classical_barrier_to_nonradiative_capture_eV": 1.33, "emission_peak_if_radiative_eV": 2.14, "emission_width_at_300_K_eV": 0.68}}, "bader_charges": {"method": "Bader's partition of r²SCAN's density in our DFT code, on VASP's structures and spins, in units of e. They are usually much smaller than formal charges.", "by_the_cell's_charge": {"+4": {"guest": 1.59, "atom_that_it_replaces": 3.21, "nearest_neighbours": [{"element": "N", "count": 6, "mean_charge": -2.0, "in_the_perfect_crystal": -2.41}]}, "+2": {"guest": 1.54, "atom_that_it_replaces": 3.21, "nearest_neighbours": [{"element": "N", "count": 6, "mean_charge": -2.17, "in_the_perfect_crystal": -2.41}]}, "−2": {"guest": 1.5, "atom_that_it_replaces": 3.21, "nearest_neighbours": [{"element": "N", "count": 5, "mean_charge": -2.36, "in_the_perfect_crystal": -2.41}]}}}, "second_code": {"method": "Our DFT code repeated the stable states in r²SCAN as single points on VASP's structures and spins, with its own PAW files and its own energies of the elements. It then searched each for a lower electronic state, with the spin free and the atoms held. The structures, the band edges, any change in a larger supercell and any hydrogen-like estimate are taken from the first calculation, so those aren't checked. For a localised carrier only the closed shell at its structure was repeated, since its energy is taken from that.", "levels_above_valence_band": {"(−1/−2)": {"VASP_eV": 3.13, "dft_eV": 3.08, "difference_as_percent_of_the_gap": -0.7}}, "formation_energy_from_the_elements_in_mid_gap": {"VASP_eV": 3.38, "dft_eV": 3.31, "difference_as_percent": -2.0}, "search_by_charge": {"+4": "It found no state more than 0.05 eV lower.", "+2": "It found no state more than 0.05 eV lower.", "−2": "It found no state more than 0.05 eV lower."}}}, "HSE06": {"method": {"name": "HSE06 supercell at one k-point, with the atoms relaxed from where r²SCAN left them after a search in PBEsol, and from its own state with a further hole, and corrected for its size, with r²SCAN's changes of energy in a larger supercell of 168 atoms", "program": "Our DFT code, after the semilocal runs in VASP 6.6.1, with our own scripts for the search, the relaxations and the size correction", "known_error": "As it's run here, against 18 measured levels of s and p elements on a site (13 in Si or Ge), this method was 0.08 eV off on average, or 9% of the gap (36% at worst), and mostly too high, where guessing mid-gap is 32% off. That passed our mark. The tests of the method as it's run here weren't blind: the calculation, and our rules for which values count, were refined after results on those cases had been seen, though nothing was fitted to them. It usually binds a localised hole less deeply than the study in r²SCAN does."}, "values": {"host_band_gap_eV": 6.13, "stable_charges": null, "transition_levels": [{"charges": "+4/0", "above_valence_band_eV": null, "below_conduction_band_eV": null}, {"charges": "0/-1", "above_valence_band_eV": 1.04, "below_conduction_band_eV": 5.1}, {"charges": "-1/-2", "above_valence_band_eV": 2.7, "below_conduction_band_eV": 3.43}], "capture_of_a_carrier": {"charge_before": -1, "captures": "electron", "zero_phonon_line_eV": 3.43, "relaxation_energy_eV": 0.98, "mean_phonon_energy_meV": 91, "huang_rhys_factor": 10.8, "classical_barrier_to_nonradiative_capture_eV": 1.52, "emission_peak_if_radiative_eV": 2.44, "emission_width_at_300_K_eV": 0.73}}}, "DD-RSH-CAM": {"method": {"name": "DD-RSH-CAM supercell at one k-point, with the atoms relaxed from where r²SCAN left them after a search in PBEsol, and corrected for its size, with r²SCAN's changes of energy in a larger supercell of 168 atoms", "program": "Our DFT code, after the semilocal runs in VASP 6.6.1, with our own scripts for the search, the relaxations and the size correction", "known_error": "As it's run here, against 16 measured levels of s and p elements on a site (13 in Si or Ge), this method was 0.10 eV off on average, or 10% of the gap (42% at worst), and mostly too high, where guessing mid-gap is 31% off. That passed our mark. It gave no value for 2 more. The tests of the method as it's run here weren't blind: the calculation, and our rules for which values count, were refined after results on those cases had been seen, though nothing was fitted to them. Localised holes have come out over 1 eV too deep, which for Li in MgO is over 150% of the measured depth."}, "values": {"host_band_gap_eV": 7.26, "stable_charges": [4, 0, -1, -2], "transition_levels": [{"charges": "+4/0", "above_valence_band_eV": 1.36, "below_conduction_band_eV": 5.9}, {"charges": "0/-1", "above_valence_band_eV": 1.78, "below_conduction_band_eV": 5.48}, {"charges": "-1/-2", "above_valence_band_eV": 3.52, "below_conduction_band_eV": 3.74}], "capture_of_a_carrier": {"charge_before": -1, "captures": "electron", "zero_phonon_line_eV": 3.74, "relaxation_energy_eV": 1.04, "mean_phonon_energy_meV": 92, "huang_rhys_factor": 11.3, "classical_barrier_to_nonradiative_capture_eV": 1.76, "emission_peak_if_radiative_eV": 2.7, "emission_width_at_300_K_eV": 0.75}}}}, "agreement": "This defect has no settled list of stable charges in r²SCAN or HSE06, so the functionals aren't compared on those, or on whether it has donor or acceptor levels. Of the levels that can be compared, (0/−1) differs most: HSE06 and DD-RSH-CAM put it 17% and 25% of the way up their gaps, and differ by 8% of the gap. Levels that aren't settled in r²SCAN and HSE06 are left out of this comparison, and may differ more. These results aren't independent: the hybrids start from r²SCAN's structures and spins, from each other's, or from their own with a further hole, and try no other charge, and r²SCAN takes HSE06's band edges.", "formation_energy_from_the_elements_in_mid_gap": {"about": "The guest comes from its element at 0 K, and any atom that it replaces returns to its own, so no compound limits their chemical potentials. The Fermi level is in the middle of HSE06's gap, and each method has its own lowest charge there. The elements have r²SCAN's structures and magnetic orders in each method, but for weak moments and moves worth under 0.05 eV, and any change that r²SCAN found in a larger supercell is added in each, unless the notes on HSE06 say otherwise. Unless it's noted otherwise, the r²SCAN and rev-vdW-DF2 values are VASP's, shifted by our DFT code's difference from it on single points in r²SCAN. The HSE06 value comes from the same code and supercells as its levels, with no dispersion forces. The rev-vdW-DF2 value comes from single points in VASP on r²SCAN's structures and spins, at each charge within 0.5 eV of the lowest in r²SCAN. HSE06's and rev-vdW-DF2's formation energies haven't been checked against measurements.", "r²SCAN": {"program": "VASP, shifted towards our DFT code", "charge": -1, "energy_eV": 3.31}, "HSE06": {"no_value": "It isn't settled in this method."}, "rev-vdW-DF2": {"no_value": "In r²SCAN the state in mid-gap has a localised carrier that this functional isn't expected to hold, so it wasn't run."}}, "explaining_quantities": {"about": "These are for the first supercell, and the charges that came out stable, except those whose energy is only an estimate. Each functional relaxes from the last one's structure, and stops once it's predicted to gain under 8 meV more (16 in r²SCAN, after its first step), so distances may be a few hundredths of an Å off its own minimum, or still the last one's. One k-point can split bonds that should be equal, by as much as 6% for a soft centre in a narrow gap, and so a splitting of that size doesn't show a real distortion. A guest's move off its site may be false too. Orbitals are Kohn–Sham ones at the supercell's one k-point, which misses the band edges, and count from that functional's own valence-band top with no correction for the cell's charge, so they aren't transition levels. The nearest atoms needn't all be bonded.", "host_band_edges_on_r²SCAN's_structure_with_the_mean_potentials_aligned": {"r²SCAN": {"valence_band_top_eV": 0.0, "conduction_band_bottom_eV": 5.33}, "HSE06": {"valence_band_top_eV": -0.71, "conduction_band_bottom_eV": 5.42}}, "host_static_permittivity_in_r²SCAN_principal_values": [7.6, 7.8, 7.8], "r²SCAN": {"moments_and_shares": "within VASP's atomic spheres", "nearest_atoms_of_the_replaced_atom_Å": {"N": [1.73, 1.74, 1.74, 1.75]}, "by_charge": {"+4": {"is_settled": false, "nearest_atoms_Å": {"N": [2.37, 2.42, 2.55, 2.58, 2.7, 2.78], "Si": [2.91]}, "guest_off_its_site_Å": 2.11, "largest_move_of_a_host_atom_Å": 1.39, "the_cell's_moment_μB": 0, "highest_filled_orbital": {"eV": 0.02, "percent_on_the_guest": 0}, "lowest_empty_orbital": {"eV": 1.86, "percent_on_the_guest": 4}}, "+2": {"is_settled": false, "nearest_atoms_Å": {"N": [2.27, 2.42, 2.45, 2.53, 2.61, 2.75]}, "guest_off_its_site_Å": 2.17, "largest_move_of_a_host_atom_Å": 1.3, "the_cell's_moment_μB": 0, "highest_filled_orbital": {"eV": 0.19, "percent_on_the_guest": 1}, "lowest_empty_orbital": {"eV": 1.21, "percent_on_the_guest": 2}}, "-1": {"is_settled": false, "nearest_atoms_Å": {"N": [2.27, 2.29, 2.39, 2.43, 2.58, 2.82]}, "guest_off_its_site_Å": 2.04, "largest_move_of_a_host_atom_Å": 0.29, "percent_of_the_trapped_carrier_on_the_guest": 0}, "-2": {"is_settled": false, "nearest_atoms_Å": {"N": [2.26, 2.27, 2.39, 2.43, 2.57]}, "guest_off_its_site_Å": 2.06, "largest_move_of_a_host_atom_Å": 0.26, "the_cell's_moment_μB": 0, "highest_filled_orbital": {"eV": 1.51, "percent_on_the_guest": 0}, "lowest_empty_orbital": {"eV": 5.6, "percent_on_the_guest": 29}}}}, "HSE06": {"moments_and_shares": "Hirshfeld's and Voronoi's, in our DFT code", "nearest_atoms_of_the_replaced_atom_Å": {"N": [1.73, 1.74, 1.74, 1.75]}, "by_charge": {"+4": {"is_settled": false, "nearest_atoms_Å": {"N": [2.3, 2.51, 2.55, 2.68, 2.69, 2.74]}, "guest_off_its_site_Å": 1.94, "largest_move_of_a_host_atom_Å": 1.2, "the_cell's_moment_μB": 0, "highest_filled_orbital": {"eV": 0.07, "percent_on_the_guest": 0}, "lowest_empty_orbital": {"eV": 3.76, "percent_on_the_guest": 3}}, "0": {"is_settled": false, "nearest_atoms_Å": {"N": [2.3, 2.33, 2.38, 2.42, 2.61, 2.76], "Si": [2.86]}, "guest_off_its_site_Å": 2.14, "largest_move_of_a_host_atom_Å": 0.3, "the_cell's_moment_μB": 2, "moment_on_the_guest_μB": 0.01, "highest_filled_orbital": {"eV": 0.21, "percent_on_the_guest": 1}, "lowest_empty_orbital": {"eV": 1.63, "percent_on_the_guest": 1}}, "-1": {"is_settled": false, "nearest_atoms_Å": {"N": [2.25, 2.29, 2.37, 2.43, 2.58]}, "guest_off_its_site_Å": 2.01, "largest_move_of_a_host_atom_Å": 0.3, "the_cell's_moment_μB": 1, "moment_on_the_guest_μB": 0.0, "highest_filled_orbital": {"eV": 0.26, "percent_on_the_guest": 1}, "lowest_empty_orbital": {"eV": 3.01, "percent_on_the_guest": 0}}, "-2": {"is_settled": false, "nearest_atoms_Å": {"N": [2.24, 2.24, 2.36, 2.43, 2.57]}, "guest_off_its_site_Å": 2.01, "largest_move_of_a_host_atom_Å": 0.26, "the_cell's_moment_μB": 0, "highest_filled_orbital": {"eV": 1.41, "percent_on_the_guest": 0}, "lowest_empty_orbital": {"eV": 6.44, "percent_on_the_guest": 8}}}}, "DD-RSH-CAM": {"moments_and_shares": "Hirshfeld's and Voronoi's, in our DFT code", "nearest_atoms_of_the_replaced_atom_Å": {"N": [1.73, 1.74, 1.74, 1.75]}, "by_charge": {"+4": {"nearest_atoms_Å": {"N": [2.31, 2.5, 2.57, 2.65, 2.68, 2.75]}, "guest_off_its_site_Å": 1.94, "largest_move_of_a_host_atom_Å": 1.16, "the_cell's_moment_μB": 0, "highest_filled_orbital": {"eV": 0.1, "percent_on_the_guest": 1}, "lowest_empty_orbital": {"eV": 5.09, "percent_on_the_guest": 3}}, "0": {"nearest_atoms_Å": {"N": [2.3, 2.33, 2.39, 2.42, 2.63, 2.77], "Si": [2.86]}, "guest_off_its_site_Å": 2.13, "largest_move_of_a_host_atom_Å": 0.32, "the_cell's_moment_μB": 2, "moment_on_the_guest_μB": 0.01, "highest_filled_orbital": {"eV": 0.22, "percent_on_the_guest": 0}, "lowest_empty_orbital": {"eV": 3.11, "percent_on_the_guest": 2}}, "-1": {"nearest_atoms_Å": {"N": [2.25, 2.28, 2.36, 2.44, 2.59]}, "guest_off_its_site_Å": 1.98, "largest_move_of_a_host_atom_Å": 0.31, "the_cell's_moment_μB": 1, "moment_on_the_guest_μB": 0.0, "highest_filled_orbital": {"eV": 0.25, "percent_on_the_guest": 1}, "lowest_empty_orbital": {"eV": 4.55, "percent_on_the_guest": 0}}, "-2": {"nearest_atoms_Å": {"N": [2.24, 2.24, 2.35, 2.44, 2.58]}, "guest_off_its_site_Å": 1.98, "largest_move_of_a_host_atom_Å": 0.28, "the_cell's_moment_μB": 0, "highest_filled_orbital": {"eV": 1.44, "percent_on_the_guest": 0}, "lowest_empty_orbital": {"eV": 7.58, "percent_on_the_guest": 6}}}}}, "structure": {"host": {"relaxed_in": "r²SCAN", "relaxed_by": "our DFT code", "cell": {"a": 7.753, "c": 5.62}, "sites": [["Si", "6c", 0.082, 0.5124, 0], ["Si", "6c", 0.0863, 0.8328, 0.2922], ["N", "2a", 0, 0, 0.2929], ["N", "2b", "1/3", "2/3", 0.9444], ["N", "6c", 0.0034, 0.6852, 0.0387], ["N", "6c", 0.0456, 0.3902, 0.2727]], "starting_structure": "a calculated one from the Materials Project"}, "defect_in_r²SCAN": {"supercell_vectors_Å": [[3.876, -6.714, 5.62], [-7.753, 0.0, 5.62], [-3.876, -6.714, -5.62]], "the_16_nearest_atoms_from_the_guest_by_charge_Å": {"+4, not settled": [["N", 1.9, 0.14, 1.41], ["N", -0.69, -0.17, 2.31], ["N", 0.69, -2.45, 0.05], ["N", 1.94, 0.58, -1.61], ["N", -1.69, 1.68, -1.28], ["N", 0.94, 2.62, -0.06], ["Si", 0.93, 0.52, 2.71], ["N", -1.72, -2.02, -1.33], ["Si", -0.26, 2.78, -1.31], ["Si", -1.0, -3.0, -0.09], ["N", -0.68, -0.13, -3.11], ["Si", -2.98, 1.47, -0.1], ["N", -3.35, -0.24, 0.1], ["N", 2.88, 1.13, -1.4], ["Si", -0.94, -1.86, 2.69], ["N", -2.35, 2.01, 1.42]], "+2, not settled": [["N", 1.56, -0.22, -1.64], ["N", -0.6, -0.19, 2.34], ["N", 2.0, 0.15, 1.41], ["N", 0.79, -2.4, 0.0], ["N", 0.88, 2.45, -0.15], ["N", -1.7, 1.6, -1.44], ["Si", 1.65, -1.87, -1.46], ["Si", 1.02, 0.47, 2.69], ["N", -1.62, -2.05, -1.43], ["Si", -0.32, 2.64, -1.54], ["Si", -0.84, -3.0, -0.19], ["N", -2.22, 1.96, 1.3], ["Si", 0.99, 0.46, -3.05], ["N", -3.24, -0.27, 0.03], ["Si", -2.94, 1.42, -0.21], ["N", 2.06, 2.51, -0.73]], "-1, not settled": [["N", 1.5, -0.33, -1.67], ["N", 0.49, 2.24, -0.03], ["N", 1.9, 0.0, 1.45], ["N", -0.72, -0.25, 2.3], ["N", 0.68, -2.49, -0.02], ["N", -1.82, 1.55, -1.48], ["Si", 0.9, 0.41, 2.68], ["Si", 1.54, -1.97, -1.5], ["Si", -0.36, 2.59, -1.4], ["N", -1.73, -2.15, -1.48], ["Si", 0.89, 0.38, -3.04], ["Si", -0.96, -3.08, -0.22], ["Si", -3.04, 1.35, -0.23], ["N", -2.41, 1.89, 1.31], ["N", -3.36, -0.36, 0.0], ["Si", -0.96, -1.96, 2.62]], "-2, not settled": [["N", 0.36, 2.23, 0.02], ["N", 1.48, -0.33, -1.68], ["N", 1.89, -0.02, 1.47], ["N", -0.73, -0.22, 2.31], ["N", 0.68, -2.48, -0.02], ["N", -1.85, 1.59, -1.49], ["Si", 0.89, 0.44, 2.68], ["Si", 1.53, -1.96, -1.5], ["Si", -0.38, 2.61, -1.39], ["N", -1.73, -2.12, -1.48], ["Si", 0.89, 0.41, -3.03], ["Si", -0.96, -3.05, -0.23], ["Si", -3.04, 1.38, -0.23], ["N", -2.44, 1.92, 1.33], ["N", -3.36, -0.33, 0.0], ["Si", -0.96, -1.93, 2.63]]}}}, "notes": {"on all the methods": ["Charges from +4 to −2 were calculated, in a supercell of 84 atoms whose images lie 9.6 Å apart. There, at one mean-value k-point, away from Γ, VASP relaxed 198 defect structures with PBEsol, and then, with r²SCAN, the best at each charge that the defect held. A relaxation stops, often at its first step in the second functional, once it is predicted to gain under 4 meV more in the first or 8 meV in the second (16 after its first step), and that gain is counted. One that runs out of steps may have up to 50 meV left. The size correction (after Kumagai and Oba) uses a static permittivity of 7.6 to 7.8 by axis. Of the structures in PBEsol, 84 began from random distortions on the reported site, at charges of +4, +3, +2, +1, 0, −1 and −2, and 17 of these came to no usable end. Where PBEsol left other forms near the best there, the lowest few were relaxed in r²SCAN too. That stage found no clearly lower state that is counted. Each of two sites of Si had its own search through the charges. The numbers here are for the site Si1, on which the defect costs least in PBEsol at a charge of −2.", "The levels on the other site are only for information, and are from r²SCAN's energies in the first supercell, counted from HSE06's valence-band top. On Si2 it costs 0.49 eV more in mid-gap, and has (+4/+1) at 0.45 eV; (+1/0) at 1.02 eV; (0/−1) at 1.86 eV; (−1/−2) at 2.08 eV.", "Only the nearest neighbours are listed, so longer bonds may be left out.", "An element's sites are numbered in the order in which the structure lists them.", "Every value leaves out spin–orbit coupling, which in r²SCAN hardly changes the host's gap.", "The host was relaxed with its symmetry kept. On a coarser k-mesh that both codes took, VASP's gap with the supercell's PAW files differs from our DFT code's in HSE06 by +0.006 eV (+0.1%), and in DD-RSH-CAM by +0.043 eV (+0.6%). The conduction-band bottom is set by our DFT code's gap, so depths below it from VASP's cells would change by as much against VASP's own.", "DD-RSH-CAM's share of exact exchange comes from the electronic permittivity in r²SCAN, and wasn't made self-consistent. Fitted to the screening in the random-phase approximation on r²SCAN's bands, its inverse range is 1.46 Å⁻¹.", "The search can still miss a lower structure. In 91 settled defects of a random sample, twelve further random starting structures at each charge that they held lowered the least energy at some Fermi level by over 0.1 eV in 11, in r²SCAN's first supercell. The median of those falls was 0.4 eV (17% of the gap), and the largest 1.9 eV. Counting unstable charges too, 27 of 424 states fell by over 0.1 eV. This record's values include no such further random structures.", "To scale any error here, 0.1 eV is 1.6% of this crystal's gap in HSE06. The tests and other runs of ours that the methods' notes cite mostly used earlier builds of the programs."], "on r²SCAN": ["Aligned by the mean electrostatic potential, HSE06's valence-band top lies 0.71 eV below r²SCAN's, and its conduction-band bottom 0.09 eV above r²SCAN's, whose gap is 5.33 eV with the supercell's settings. Unless it is said below, a deep level stays put while those edges move, so its depth changes by that edge's shift.", "With r²SCAN, VASP also relaxed the states that are stable or nearly so in a larger supercell, of 168 atoms whose images lie 13.4 Å apart, and corrected them likewise. That changed their energies by −0.61 eV at +4, +0.11 eV at +2, −0.03 eV at −1, −0.02 eV at −1 with the hole trapped and −0.10 eV at −2. The results include those changes, while the structures and the relaxation that follows a capture are the first cell's. Any other charge takes the change of the nearest one that was repeated without a trapped carrier. Counting from the valence-band top, the first cell alone gave (+2/−1) unsettled at 0.78 eV; (−1/−2) at 3.21 eV.", "At the level (−1/−2) the hole is localised on a single N (one with 2 Si neighbours). Its energy is taken from the orbital that it empties, in the distorted cell with that orbital filled, since r²SCAN would spread it out, and moves with the valence-band top from r²SCAN to HSE06.", "At a charge of −2, it has 5 N at 2.26 to 2.57 Å, where Si had 4 N at 1.74 Å (of which 1 N is now 3.93 Å away), and lies 2.1 Å off the site. At a charge of +2, it has 6 N at 2.27 to 2.75 Å, where Si had 4 N at 1.74 Å (of which 1 N is now 3.33 Å away), and lies 2.2 Å off the site, and one N atom has moved 1.3 Å off its site, and two N have formed a bond of 1.32 Å. At a charge of +4, it has 6 N at 2.37 to 2.78 Å, where Si had 4 N at 1.74 Å (of which 1 N is now 3.40 Å away), and lies 2.1 Å off the site, and one N atom has moved 1.4 Å off its site, and two N have formed a bond of 1.11 Å. At a charge of −1 the defect has the localised hole. 73% of its orbital is on one N, with 10% on another N nearby. The first N's 2 bonds to Si, of 1.63 Å, lengthen by 0.06 Å.", "At a charge of −1 the defect can capture an electron from the conduction-band bottom, which frees 3.01 eV. The atoms then move, by 1.2 amu^½ Å in mass-weighted distance, and give 0.86 eV to phonons, so the emission peaks at 2.14 eV. Of that relaxation, 0.21 eV is the correction for the cell's size, mostly for the ions' polarisation beyond it. The motion and its forces are only those within the cell. By the forces that set off that motion, the phonons' mean energy is 91 meV, and so the Huang–Rhys factor is 9.5. That makes the band 0.66 eV wide at half its height in the cold, and 0.68 eV at 300 K. The two states' parabolas cross 1.3 eV up, which is the classical barrier to capture without light. Any error in HSE06's gap passes into these energies. Stiff modes rule the phonons' mean energy, so the Huang–Rhys factor is a lower bound. The electron is taken from its band's edge, though by this method it first traps itself in this crystal, by 0.35 eV, which would lower the zero-phonon line by as much. In our tests of an earlier version of this method in GaN, emission peaks were 0.15 to 0.9 eV too low, or 4 to 26% of its gap.", "The spin isn't settled, since in the first supercell, with two unpaired electrons the charge of +2 lies only about 0.01 eV higher than with none.", "These further numbers aren't settled. States at a charge of +3, +1 and 0 aren't counted, since this method can't put a further, loosely held hole on the same footing as the trapped first one. If they are counted, then by r²SCAN's own states, at +4, +3, +2, +1, 0, −1 and −2, without the trapped one, the metastable (+4/+3) lies 0.38 eV above the valence-band top, (+2/+1) lies 0.52 eV above the valence-band top, (+1/0) lies 0.66 eV above the valence-band top and (0/−1) lies 1.28 eV above the valence-band top.", "By this method a hole also traps itself in the perfect crystal, by perhaps 0.29 eV, so no more than the rest of its depth binds it to the defect. Whether a charge more positive than 0 is stable isn't known, since that turns on an energy that this method can't give.", "These numbers aren't settled, and are only for information. The charges that came out stable are +4, +2, −1 and −2. With the Fermi level at the valence-band top, the formation energy came out at 4.24 eV at a charge of +4, 4.95 eV at +2 and 6.93 eV or less at 0. A bound isn't a run's energy, but that of the next charge with a weakly bound carrier added. Counted from the valence-band top, the runs put the level (+4/+2) at 0.36 eV and the level (+2/−1) at 0.74 eV.", "N₂ is taken as no richer than at 1000 K and 1 bar, and all else is at 0 K. With the Fermi level less than 0.98 eV below the conduction-band bottom its energy is below zero, so it would form until it had pushed the Fermi level back.", "The supercell's shape and volume were held, and the strain around this Ca reaches its images, so the formation energies may be too high or too low.", "HSE06 often makes so wide a gap too narrow, by a few tenths of an eV or, in the widest, by over 2 eV, so levels may lie further from one edge or both than is given, and one just inside the true gap may be missed. The edges' error also passes into the formation energies of charged states, and of those with a shallow or localised carrier.", "The chemical potentials rest on energies at 0 K in r²SCAN, by our DFT code, of the elements, the host and any competing phases, each relaxed within its symmetry and searched for lower magnetic states in small cells. Those phases were picked from lists of known and predicted crystals by earlier calculations and learned potentials' estimates, so one may have been missed. Unmeasured cells that seem to be only the host with a little of the guest weren't counted.", "At a charge of −2, +2 and +4 it has moved so far that it is really an interstitial beside a vacancy.", "This Ca has no valence electron left to give once the defect's charge is −2, so at +2 and +4 the further holes are on the host's atoms."], "on HSE06": ["Our DFT code then relaxed the perfect cell and ten of the defect's structures in HSE06, on the same lattice. The perfect cell's atoms moved by up to 0.01 Å, which gained 0.01 eV, and the defect's structures were given the same moves beforehand. The valence-band top and the gap of 6.13 eV are HSE06's by our DFT code for the crystal's own cell, whose atoms were relaxed likewise, but on a k-mesh and with its symmetry kept. That hardly changed the gap.", "At each structure's end our DFT code searched for a lower electronic state, with the net spin free. The atoms were held in that search, so it can miss a state that is lower only once they have moved. For the states that count it found none more than 0.03 eV lower.", "At a charge of 0 the defect was also relaxed from this hybrid's state at a charge of −1, with a further hole put on another N nearby, which gave the state that counts, whose gain on relaxing is from there. It takes the larger supercell's change at −1, whatever is said of its own charge.", "With r²SCAN, VASP also relaxed the states that are stable or nearly so in a larger supercell, of 168 atoms whose images lie 13.4 Å apart, and corrected them likewise. That changed their energies by −0.61 eV at +4, +0.11 eV at +2, −0.02 eV at −1 and −0.10 eV at −2. HSE06 wasn't run in that cell, and its energies at those charges are given the same changes. Any other charge takes the change of the nearest one that was repeated without a trapped carrier. Where its own hole is spread and not trapped, that state takes the change of the one without it.", "As the Fermi level rises through the gap, the defect's charge seems to go from +4 to 0, then −1, then −2. (+4/0) isn't settled: at a charge of +1, its electron might trap itself in so polar a crystal, and no distortion that would trap it was calculated. The charge of 0 may not be stable at all, since the state at a charge of +1 may lie lower. (0/−1) lies 1.04 eV above the valence-band top and 5.10 eV below the conduction-band bottom. (−1/−2) lies 2.70 eV above the valence-band top and 3.43 eV below the conduction-band bottom.", "Counting from the valence-band top, the study from r²SCAN's energies, in the same gap, has (+4/+2) unsettled at 0.36 eV; (+2/−1) unsettled at 0.74 eV; (−1/−2) at 3.13 eV. That study's energy at a charge of −1 isn't plain r²SCAN's, whose self-interaction tends to spread a carrier. The trapped hole's energy is taken from its orbital, as calculated in the same structure without that carrier. Not all of that study's levels are settled.", "At a charge of −2, it has 5 N at 2.24 to 2.57 Å, where Si had 4 N at 1.74 Å (of which 1 N is now 3.88 Å away), and lies 2.0 Å off the site. At a charge of −1, with one unpaired electron and 70% of the atoms' spin on one N, it has 5 N at 2.25 to 2.58 Å, where Si had 4 N at 1.74 Å (of which 1 N is now 3.96 Å away), and lies 2.0 Å off the site. At a charge of 0, with two unpaired electrons and 68% of the atoms' spin on two N, it has 6 N at 2.30 to 2.76 Å, where Si had 4 N at 1.74 Å (of which 1 N is now 4.06 Å away), and lies 2.1 Å off the site. At a charge of +4, it has 6 N at 2.30 to 2.74 Å, where Si had 4 N at 1.74 Å (of which 1 N is now 3.48 Å away), and lies 1.9 Å off the site, and 2 N atoms have moved 1.1 to 1.2 Å off their sites, and two N have formed a bond of 1.09 Å.", "At a charge of +2 it can rearrange, but the best such structure that was found misses being stable by 0.06 eV where it comes nearest: it has 5 N at 2.26 to 2.63 Å, where Si had 4 N at 1.74 Å (of which 1 N is now 3.31 Å away), and lies 2.2 Å off the site, and one N atom has moved 1.3 Å off its site, and two N have formed a bond of 1.27 Å.", "The defect's own relaxation in HSE06 gained 0.40 eV at +4, 0.04 eV at +3, 0.06 eV at +2, 0.63 eV at 0, 0.01 eV at −1 and 0.01 eV at −2. With self-interaction taken out, the study in r²SCAN traps a hole 3.13 eV from the valence-band top, at a charge of −1. Methods can differ by half an eV or more on such a carrier, even on one structure.", "At a charge of −1 the defect can capture an electron from the conduction-band bottom, which frees 3.43 eV. The atoms then move, by 1.3 amu^½ Å in mass-weighted distance, and give 0.98 eV to phonons, so the emission peaks at 2.44 eV. Of that relaxation, 0.21 eV is the correction for the cell's size, mostly for the ions' polarisation beyond it. The motion and its forces are only those within the cell. By the forces that set off that motion, the phonons' mean energy is 91 meV, and so the Huang–Rhys factor is 11. That makes the band 0.70 eV wide at half its height in the cold, and 0.73 eV at 300 K. The two states' parabolas cross 1.5 eV up, which is the classical barrier to capture without light. Any error in HSE06's gap passes into these energies. Stiff modes rule the phonons' mean energy, so the Huang–Rhys factor is a lower bound. This hybrid's light, as it's calculated here, wasn't checked against measurement.", "These further numbers aren't settled. A state at a charge of +1 isn't counted, since a carrier is held only weakly or loosely, and a distortion that wasn't calculated might trap it. If it is counted, then by HSE06's own states, at +4, +3, +2, +1, 0, −1 and −2, (+4/0) lies 0.75 eV above the valence-band top, the metastable (+2/+1) lies 0.98 eV above the valence-band top and the uncounted state at a charge of +1 misses being stable by 0.29 eV.", "HSE06 often makes so wide a gap too narrow, by a few tenths of an eV or, in the widest, by over 2 eV, so levels may lie further from one edge or both than is given, and one just inside the true gap may be missed.", "The search can miss holes that are trapped on separate anions, and the hybrid was given a further start for them only where its notes say so, on one choice of atoms. So a state with several holes may lie lower than any here, by some tenths of an eV or more, which would move or add levels on the valence band's side.", "A further hole began with its spin parallel to the others. ", "At a charge of −2, −1 and 0 it has moved so far that it is really an interstitial beside a vacancy.", "This Ca has no valence electron left to give once the defect's charge is −2, so at +4 the further holes are on the host's atoms."], "on DD-RSH-CAM": ["Our DFT code then relaxed the perfect cell and nine of the defect's structures in DD-RSH-CAM, on the same lattice. The perfect cell's atoms moved by up to 0.02 Å, which gained 0.04 eV, and the defect's structures were given the same moves beforehand. The valence-band top and the gap of 7.26 eV are DD-RSH-CAM's by our DFT code for the crystal's own cell, whose atoms were relaxed likewise, but on a k-mesh and with its symmetry kept. That widened the gap by 0.02 eV. DD-RSH-CAM's share of exact exchange falls from 100% at short range to 25% at long range, which is the inverse of the crystal's electronic permittivity, and is half way between at 0.3 Å.", "At each structure's end our DFT code searched for a lower electronic state, with the net spin free. The atoms were held in that search, so it can miss a state that is lower only once they have moved. For the states that count it found none more than 0.03 eV lower.", "With r²SCAN, VASP also relaxed the states that are stable or nearly so in a larger supercell, of 168 atoms whose images lie 13.4 Å apart, and corrected them likewise. That changed their energies by −0.61 eV at +4, +0.11 eV at +2, −0.02 eV at −1 and −0.10 eV at −2. DD-RSH-CAM wasn't run in that cell, and its energies at those charges are given the same changes. Any other charge takes the change of the nearest one that was repeated without a trapped carrier. Where its own hole is spread and not trapped, that state takes the change of the one without it.", "As the Fermi level rises through the gap, the defect's charge goes from +4 to 0, then −1, then −2. (+4/0) lies 1.36 eV above the valence-band top and 5.90 eV below the conduction-band bottom. It takes more than one electron at once (negative U), and there the charge +3 lies 0.67 eV higher, +2 lies 0.14 eV higher and +1 lies 0.15 eV higher. (0/−1) lies 1.78 eV above the valence-band top and 5.48 eV below the conduction-band bottom. (−1/−2) lies 3.52 eV above the valence-band top and 3.74 eV below the conduction-band bottom.", "Counting from the valence-band top, the study from r²SCAN's energies, in HSE06's gap of 6.1 eV, has (+4/+2) unsettled at 0.36 eV; (+2/−1) unsettled at 0.74 eV; (−1/−2) at 3.13 eV. That puts (−1/−2) 3.01 eV below HSE06's conduction-band bottom. That study's energy at a charge of −1 isn't plain r²SCAN's, whose self-interaction tends to spread a carrier. The trapped hole's energy is taken from its orbital, as calculated in the same structure without that carrier. Not all of that study's levels are settled.", "At a charge of −2, it has 5 N at 2.24 to 2.58 Å, where Si had 4 N at 1.74 Å (of which 1 N is now 3.86 Å away), and lies 2.0 Å off the site. At a charge of −1, with one unpaired electron and 72% of the atoms' spin on one N, it has 5 N at 2.25 to 2.59 Å, where Si had 4 N at 1.74 Å (of which 1 N is now 3.95 Å away), and lies 2.0 Å off the site. At a charge of 0, with two unpaired electrons and 72% of the atoms' spin on two N, it has 6 N at 2.30 to 2.77 Å, where Si had 4 N at 1.74 Å (of which 1 N is now 4.07 Å away), and lies 2.1 Å off the site. At a charge of +4, it has 6 N at 2.31 to 2.75 Å, where Si had 4 N at 1.74 Å (of which 1 N is now 3.45 Å away), and lies 1.9 Å off the site, and 2 N atoms have moved 1.1 to 1.2 Å off their sites, and two N have formed a bond of 1.07 Å.", "At a charge of +2 it can rearrange, but the best such structure that was found misses being stable by 0.14 eV where it comes nearest: it has 5 N at 2.25 to 2.63 Å, where Si had 4 N at 1.74 Å (of which 1 N is now 3.29 Å away), and lies 2.1 Å off the site, and one N atom has moved 1.3 Å off its site, and two N have formed a bond of 1.26 Å.", "The defect's own relaxation in DD-RSH-CAM gained 0.47 eV at +4, 0.07 eV at +3, 0.09 eV at +2, 0.15 eV at +1, 0.06 eV at 0, 0.03 eV at −1 and 0.03 eV at −2. With self-interaction taken out, the study in r²SCAN traps a hole 3.13 eV from the valence-band top, at a charge of −1. Methods can differ by half an eV or more on such a carrier, even on one structure.", "At a charge of −1 the defect can capture an electron from the conduction-band bottom, which frees 3.74 eV. The atoms then move, by 1.3 amu^½ Å in mass-weighted distance, and give 1.04 eV to phonons, so the emission peaks at 2.70 eV. Of that relaxation, 0.20 eV is the correction for the cell's size, mostly for the ions' polarisation beyond it. The motion and its forces are only those within the cell. By the forces that set off that motion, the phonons' mean energy is 92 meV, and so the Huang–Rhys factor is 11. That makes the band 0.73 eV wide at half its height in the cold, and 0.75 eV at 300 K. The two states' parabolas cross 1.8 eV up, which is the classical barrier to capture without light. Any error in DD-RSH-CAM's gap passes into these energies. Stiff modes rule the phonons' mean energy, so the Huang–Rhys factor is a lower bound. This hybrid's light, as it's calculated here, wasn't checked against measurement.", "The search can miss holes that are trapped on separate anions, and the hybrid was given a further start for them only where its notes say so, on one choice of atoms. So a state with several holes may lie lower than any here, by some tenths of an eV or more, which would move or add levels on the valence band's side.", "At a charge of −2, −1 and 0 it has moved so far that it is really an interstitial beside a vacancy.", "This Ca has no valence electron left to give once the defect's charge is −2, so at +4 the further holes are on the host's atoms."]}, "run_times": ["HSE06 single point, with a search for lower states, in our DFT code, 2 runs (84 atoms): 123 to 182 s each on 8 vCPUs (AMD EPYC, Intel Xeon).", "HSE06 relaxation, with a search for lower states, in our DFT code, 11 runs (84 atoms): 106 to 1,757 s each on 8 vCPUs (AMD EPYC, Intel Xeon).", "HSE06 band edges of the host in our DFT code (28 atoms): 16 s on 16 vCPUs (AMD EPYC).", "HSE06 relaxation of the host's own cell in our DFT code (28 atoms): 45 s on 8 vCPUs (AMD EPYC).", "HSE06 band edges of the host in our DFT code (28 atoms): 135 s on 8 vCPUs (Intel Xeon).", "DD-RSH-CAM single point, with a search for lower states, in our DFT code, 2 runs (84 atoms): 129 to 237 s each on 8 vCPUs (AMD EPYC).", "DD-RSH-CAM relaxation, with a search for lower states, in our DFT code, 10 runs (84 atoms): 117 to 3,184 s each on 8 vCPUs (AMD EPYC, Intel Xeon).", "DD-RSH-CAM band edges of the host in our DFT code (28 atoms): 34 s on 16 vCPUs (AMD EPYC).", "DD-RSH-CAM relaxation of the host's own cell in our DFT code (28 atoms): 90 s on 8 vCPUs (AMD EPYC).", "DD-RSH-CAM band edges of the host in our DFT code (28 atoms): 92 s on 8 vCPUs (AMD EPYC).", "HSE06 single point of a reference in our DFT code, 2 runs (1 to 2 atoms): 13 to 14 s each on 8 vCPUs (AMD EPYC).", "r²SCAN single point, with a search for lower states, in our DFT code, 5 runs (84 atoms): 33 to 98 s each on 8 vCPUs (AMD EPYC, Intel Xeon).", "r²SCAN single point of a reference in our DFT code, 2 runs (1 to 2 atoms): 3 s each on 8 vCPUs (AMD EPYC)."]}